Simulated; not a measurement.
{"formula": "Be2Si2As3P", "space_group": "C2", "property": "electronic permittivity and Born charges", "method": {"name": "HSE06 perturbation theory, with the ions held, on the structure from r²SCAN", "program": "dft", "known_error": "In our tests of HSE06 on 19 crystals without moments, the electronic permittivity was typically 2% from the measured one, and at worst 35% too low."}, "notes": ["Those differ slightly, which adds to the error of any difference between the runs, and can by itself fail a check.", "The indices and the reflectance, at normal incidence, hold well below the gap and above the vibrations, and the polarisability is by Clausius and Mossotti's relation. A single permittivity is a mean over directions, and the single index and the reflectance follow from the mean electronic permittivity. The principal indices are listed lowest first, and the birefringence is their spread.", "Tensors have x along a and y in the plane of a and b, and a Born tensor is that of the atom at its site's listed position, with a row for each direction of the field. An element's sites are numbered in the structure's order.", "The structure's stability wasn't tested in HSE06.", "The remaining notes are on the crystal's structure and ground state.", "The gap in r²SCAN is typically 20 to 30% too narrow, by our tests."], "caution": "Some of these results are doubtful; see the notes after them.", "values": {"electronic_permittivity": 9.11, "refractive_index": 3.02, "principal_refractive_indices": [3.007, 3.012, 3.036], "birefringence": 0.029, "reflectance_below_the_gap": 0.252, "electronic_polarisability_Å3_per_formula_unit": 25.6, "electronic_permittivity_tensor": [[9.22, 0, -0.02], [0, 9.07, 0], [-0.02, 0, 9.04]], "born_charges_e": [{"site": "Be", "mean": 1.06, "tensor": [[1.01, 0.08, -0.02], [-0.11, 1.08, 0.2], [-0.02, -0.18, 1.07]]}, {"site": "Si", "mean": 1.74, "tensor": [[1.83, -0.16, 0.1], [0.07, 1.68, -0.22], [0.07, 0.28, 1.72]]}, {"site": "As1", "mean": -1.3, "tensor": [[-1.49, 0, 0.25], [0, -1.23, 0], [0.16, 0, -1.18]]}, {"site": "As2", "mean": -1.31, "tensor": [[-1.29, -0.26, -0.14], [-0.15, -1.36, -0.04], [-0.11, -0.15, -1.28]]}, {"site": "P", "mean": -1.67, "tensor": [[-1.61, 0, -0.13], [0, -1.58, 0], [-0.03, 0, -1.84]]}]}, "structure": {"cell": {"a": 11.766, "b": 5.283, "c": 5.275, "beta": 116.52}, "sites": [["Be", "4c", 0.1219, 0, 0.8638], ["Si", "4c", 0.1232, 0.5138, 0.379], ["As", "2a", 0, 0.2419, 0], ["As", "4c", 0.25, 0.2577, 0.7682], ["P", "2b", 0, 0.7697, 0.5]], "relaxed_in": "r²SCAN", "starting_structure": "a calculated one from the Open Quantum Materials Database"}, "ground_state": {"method": "r²SCAN", "program": "dft", "energy_above_hull_meV_per_atom": 4, "magnetic_order": "none"}, "notes_on_the_results": {"notes": ["The field's k-mesh was a little too coarse. So HSE06's response is corrected by two thirds of the change that r²SCAN shows from that mesh to a converged one, since HSE06's electronic permittivity changed by about that share in our tests. Uncorrected, the mean electronic permittivity is 9.07.", "Where the gap without exact exchange is narrow or closed, as it is here, HSE06's electronic permittivity can be far off."]}, "run_times": {"this_property": ["HSE06 single point (8 atoms, 48 k-points): 17 s on 16 vCPUs (AMD EPYC).", "HSE06 DFPT permittivity and Born charges with their ground state (8 atoms, 48 k-points): 13 min on 16 vCPUs (Intel Xeon).", "HSE06 DFPT permittivity and Born charges with their ground state (8 atoms, 245 k-points): 22 min on 32 vCPUs (AMD EPYC).", "r²SCAN DFPT permittivity and Born charges with their ground state, 2 runs (8 atoms): 26 s (48 k-points) and 95 s (245 k-points) on 16 vCPUs (AMD EPYC).", "r²SCAN DFPT permittivity and Born charges with their ground state (8 atoms, 147 k-points, 9×9×9 k-mesh for the density and further k-points of its own for the field's response): 72 s on 16 vCPUs (AMD EPYC).", "Together these used 16 vCPU-hours."]}}